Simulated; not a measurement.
{"formula": "Ca2Rh3GaGe4", "space_group": "P-4m2", "property": "optical response and colour of a metal", "method": {"name": "r²SCAN", "program": "dft", "known_error": "In our tests on 21 metals, its reflectance near 633 nm missed the measured one by 4 percentage points in the median, but by 19 to 28 in copper, TiN and AuAl₂, and in an earlier test by 38 in VN."}, "notes": ["The spectrum is that of independent particles, without local fields or spin–orbit coupling. The free electrons' damping isn't calculated, but taken as 0.1 eV. The transitions between bands are smeared by 0.1 eV, and their lifetimes, which would smooth peaks and dips, are left out.", "A reflectance is a flat surface's at normal incidence, and the colour is that of its mirror reflection in daylight. They and ε are means over polarisations. The film is free-standing and has that mean ε, and the sunlight is AM1.5G. The sphere is far smaller than the wavelength, and a value for a range is a mean over photon energy.", "The lowest plasmon is taken as the first energy at which ε₁ rises through zero with an ε₂ under 2, or under 5 if that zero is sharp. The strongest peak of energy loss can lie far higher. Over 8 eV ε₁ often grazes zero, so the plasmon can be many eV wide, and another zero could have counted. Its energy hasn't been tested against measurement."], "values": {"unscreened_plasma_energy_of_free_electrons_eV": 4.6, "least_unscreened_plasma_energy_over_polarisations_eV": 2.78, "polarisation_of_plasmon_and_onset": "across c", "lowest_plasmon_eV": 15.21, "interband_onset_eV": null, "reflectance_percent": {"450 nm": 46, "550 nm": 49, "633 nm": 56, "650 nm": 59}, "permittivity_at_633_nm": {"ε1": -5.3, "ε2": 10}, "interband_ε2": {"0.5 eV": 83, "0.75 eV": 50, "1 eV": 36, "1.25 eV": 25, "1.5 eV": 17, "2 eV": 10, "3 eV": 8.0, "5 eV": 7.1}, "plasmonic_quality_−ε1/ε2_at_633_nm": 0.52, "colour_CIELAB": {"L*": 76, "a*": 3, "b*": 3, "C*": 4}, "sunlight_absorbed_by_an_opaque_piece_percent": 37, "daylight_through_a_10_nm_film_percent": 37, "width_of_hyperbolic_range_eV": 0.0, "absorption_of_a_small_sphere_in_water_um2_per_um3": {"400 to 700 nm": 26, "700 to 1350 nm": 5.2}, "mean_interband_ε2_from_800_to_2500_nm": 39}, "structure": {"cell": {"a": 4.156, "c": 10.532}, "sites": [["Ca", "2g", 0, 0.5, 0.2539], ["Rh", "1a", 0, 0, 0], ["Rh", "2g", 0, 0.5, 0.6248], ["Ga", "1b", 0.5, 0.5, 0], ["Ge", "1c", 0.5, 0.5, 0.5], ["Ge", "1d", 0, 0, 0.5], ["Ge", "2g", 0, 0.5, 0.858]], "relaxed_in": "r²SCAN", "starting_structure": "a calculated one from the Alexandria database"}, "ground_state": {"method": "r²SCAN", "program": "dft", "energy_above_hull_meV_per_atom": 115, "magnetic_order": "none"}, "notes_on_the_results": {"notes": ["The free electrons' plasma energy is 4.60 eV (5.3 across c and 2.8 along c). The plasmon is given for light polarised across c, where the crystal conducts best. That polarisation's ε₁ first rises through zero at 3.27 eV, but with an ε₂ of 6.2 that is too damped to count as a plasmon. The lowest zero that is sharp, or has little loss, is the plasmon at 15.21 eV.", "For light polarised across c, the ε₂ of the transitions between bands is already over 1 at 0.3 eV, the lowest energy that is looked at, so no onset is given. A clear window, in which it stays under 1 just above the plasmon, is looked for only where the plasmon lies under 5 eV.", "At 633 nm, depending on the polarisation, it reflects 55% across c and 58% along c, a contrast of 3 points.", "Between 0.5 and 5 eV, a small sphere of it in water absorbs with its most prominent peak at 3.12 eV, where its cross-section for each volume is 42 μm² per μm³ and ε is −1.4 + 6.4i for the polarisation that absorbs most. The sphere's plasmon needs ε₁ near −3.5 and a small ε₂.", "From 4.61 eV to 6.52 eV, ε₁ is negative for one polarisation and positive for another, and that is the widest of several such stretches. But to count as hyperbolic it has to be larger in size than ε₂ in both, and no such range is 0.05 eV wide. Within that stretch it comes nearest at 5.16 eV, where ε is 2.1 + 7.9i across c and −1.4 + 6.8i along c."]}, "run_times": {"this_property": ["r²SCAN single point with independent-particle optics (10 atoms, 324 k-points, 162-point k-mesh for the optics, 153 bands, k·p interpolation between the k-points): 3.1 min on 4 vCPUs (Intel Xeon)."]}}